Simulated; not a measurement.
{"formula": "SCl2", "space_group": "P2_12_12_1", "property": "lattice thermal conductivity", "of": {"temperature_K": 600}, "method": {"name": "the phonons' Boltzmann equation by relaxation times, with three-phonon and isotope scattering, and wave-like tunnelling between branches, on forces from r²SCAN+rVV10", "program": "The DFT code and phono3py 4.13, with our own scripts for the force constants", "known_error": "In our tests near 300 K, some in PBEsol, crystals that were too anharmonic for this method or had imaginary modes came out at 0.3 to 4 times the measured value."}, "notes": ["An element's sites are numbered in the order in which the structure lists them.", "Wavevectors q are in the reciprocal axes of the conventional cell.", "The remaining notes are on the crystal's structure and ground state.", "In a crystal of molecules, the gap in r²SCAN+rVV10 was typically 35 to 45% narrower than by G₀W₀ in our tests."], "caution": "Some of these results are doubtful; see the notes after them.", "values": {}, "structure": {"cell": {"a": 3.935, "b": 9.08, "c": 16.913}, "sites": [["S", "4a", 0.1292, 0.2088, 0.3552], ["S", "4a", 0.2342, 0.3031, 0.8096], ["Cl", "4a", 0.0227, 0.52, 0.0917], ["Cl", "4a", 0.0288, 0.2974, 0.921], ["Cl", "4a", 0.0585, 0.4982, 0.7669], ["Cl", "4a", 0.0684, 0.8646, 0.0734]], "relaxed_in": "r²SCAN+rVV10", "starting_structure": "a calculated one from the Materials Project"}, "ground_state": {"method": "r²SCAN+rVV10", "program": "dft", "energy_above_hull_meV_per_atom": 61, "magnetic_order": "none"}, "notes_on_the_results": {"notes": ["The conductivity isn't settled, since the fitted force constants give imaginary phonons, among them one of 11i cm⁻¹ at q = (0, 0, 1/3) (in the Brillouin zone of P2_12_12_1), with 67% of its kinetic energy on Cl (18% on Cl2 and 17% on Cl1) and 33% on S (17% on S1 and 16% on S2), so the crystal may be unstable at 0 K in this method, though the error from the fit or the k-points can be as large in a soft mode.", "With the imaginary modes simply left out, phono3py gives 0.28 W/(m K) at 600 K, as a mean over directions, with principal values from 0.21 to 0.33. That is by relaxation times and tunnelling, and without four-phonon scattering. It may be far off, and counts as no value. In our test in DFT, five real crystals with modes of up to 110i cm⁻¹ came out at 0.3 to 1.9 times their measured conductivities.", "A separate calculation of its harmonic spectrum, by frozen waves, found no imaginary mode at its own wavevectors.", "The remaining notes are on the crystal's structure and ground state.", "The crystal's relaxation moved far from the starting structure."]}, "run_times": {"this_property": ["Drawing of randomly displaced supercells: 2 s on 4 vCPUs (AMD EPYC).", "r²SCAN+rVV10 single point, 74 runs: from 5 s (72 atoms, 2 k-points) to 38 s (120 atoms, 4 k-points) on 16 vCPUs, summing to 20 min.", "r²SCAN DFPT permittivity and Born charges with their ground state (24 atoms, 36 k-points, further k-points of its own for the field's response): 45 s on 16 vCPUs (Intel Xeon).", "phono3py, harmonic phonons, after a fit of force constants to given forces (24 atoms, 273 q-points): 3.2 min on 16 vCPUs (AMD EPYC).", "phono3py, phonon Boltzmann transport by relaxation times with three-phonon scattering, after a fit of force constants to given forces (24 atoms, 273 q-points): 4.5 min on 16 vCPUs (AMD EPYC).", "Together these used 7.6 vCPU-hours."]}}